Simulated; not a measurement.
{"formula": "Ni2InSbO6", "space_group": "R3", "property": "band gap and magnetic moments under pressure", "method": {"name": "r²SCAN+U (U = 2.4 eV on Ni), from cells of slightly less and more volume with the shape and atoms relaxed, at 0 K", "program": "dft", "known_error": "In our tests of r²SCAN on nine mostly stiff crystals without moments, the gap's dE/d ln V was on average 1.0 eV from the measured one and its dE/dP 7 meV per GPa, though a soft crystal's error per GPa can be many times that, and those tests say nothing of a magnet's slopes."}, "notes": ["The slopes leave out spin–orbit coupling, which can change them.", "The remaining notes are on the crystal's structure and ground state.", "In our tests on oxides of divalent Mn or Ni, the gap in r²SCAN with a U was mostly too narrow, by up to 1.8 eV.", "r²SCAN+U can choose the wrong magnetic order, or give one to a crystal that really has none."], "structure": {"cell": {"a": 5.228, "c": 14.067}, "sites": [["Ni", "3a", 0, 0, 0], ["Ni", "3a", 0, 0, 0.4946], ["In", "3a", 0, 0, 0.2064], ["Sb", "3a", 0, 0, 0.6972], ["O", "9b", 0.0137, 0.7162, 0.6015], ["O", "9b", 0.0254, 0.3468, 0.7625]], "relaxed_in": "r²SCAN+U (U = 2.4 eV on Ni)", "starting_structure": "a calculated one from the Materials Project"}, "values": {"gap_slope_with_pressure_meV_per_GPa": 20.8, "gap_slope_with_log_volume_eV": -3.86, "least_direct_gap_slope_with_log_volume_eV": -3.9, "log_moment_slope_with_log_volume": 0.08, "hydrostatic_bulk_modulus_GPa": 185}, "ground_state": {"method": "r²SCAN+U", "program": "dft", "energy_above_hull_meV_per_atom": 3, "band_gap_eV": 2.02, "band_gap_with_spin_orbit_eV": 2.02, "magnetic_order": "ferrimagnetic"}, "notes_on_the_results": {"notes": ["With 2% less and more volume (steps of 0.02 in ln V), and the shape and atoms relaxed, in the same magnetic order, the pressure changes by +3.87 and −3.55 GPa, which is a bulk modulus of 185 GPa. Each 1% of volume changes a by 0.29% and c by 0.41%.", "The r²SCAN+U gap changes by +76 meV when squeezed and by −79 meV when stretched, so dE/d ln V is −3.86 eV and dE/dP is 20.8 meV per GPa.", "The least direct gap changes by +76 meV when squeezed and by −80 meV when stretched, so its dE/d ln V is −3.90 eV and its dE/dP is 21.0 meV per GPa.", "The integral of the spin density's size, which is 0.38 μB per atom, changes by −0.17% when squeezed and by +0.16% when stretched, so d ln m/d ln V is 0.08.", "The remaining notes are on the crystal's structure and ground state.", "Its opposed Ni moments are equal, as in an antiferromagnet, and it counts as ferrimagnetic only because no symmetry relates their sites."]}, "run_times": {"this_property": ["r²SCAN+U relaxation in a fixed cell, 5 runs (10 atoms, 7×7×7 k-mesh, spin-polarised): from 27 s (1 step) to 1.7 min (5 steps) on 16 vCPUs, summing to 4.6 min.", "r²SCAN+U single point with band energies, 3 runs (10 atoms, 7×7×7 k-mesh, bands at 53 k-points, spin-polarised): 22 to 32 s each on 16 vCPUs, summing to 79 s.", "Together these used 94 vCPU-minutes."]}}